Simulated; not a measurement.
{"series": "Loss of X from AlEtX2 as a radical, in the gas", "what_changes": "the ligand X", "about": "These values are gathered from the members' own records, and the series may have further members that aren't given here. A pair of members is compared in the methods that have both. The methods disagree on it if two put it in opposite orders, each by more than any stated margin, and it's otherwise too close to tell if one is within that margin. Signs are counted likewise. A percentage is null where the mean size is within the margin. Agreement between methods doesn't show that they're right.", "quantities": [{"quantity": "the reaction's enthalpy at 298 K, in kJ/mol", "methods_and_checks": ["Single points, in Gaussian bases, on PBE0-D3(BJ) structures, with shared vibrational and spin–orbit terms. CCSD(T) is in a triple-zeta basis, with MP2's correction to quadruple zeta. A member may never have been made. The check that follows covers only the members that are marked as within it. On 36 measured main-group bond enthalpies (nearly all to H, halogens or alkyls, and none of them to Ga or In), ωB97M-V is off by a mean of 10 kJ/mol (3.1%), and passes the marks that were set beforehand."], "members": [{"member": "AlH2Et (X = H)", "ωB97M-V": 360.0, "PBE0-D3(BJ)": 332.6, "r²SCAN-D4": 337.0, "ωB97M(2)": 356.0, "CCSD(T)": 354.6}, {"member": "AlMe2Et (X = Me)", "ωB97M-V": 356.0, "PBE0-D3(BJ)": 331.1, "r²SCAN-D4": 319.3, "ωB97M(2)": 351.0, "CCSD(T)": 343.7}, {"member": "AlEtCl2 (X = Cl)", "ωB97M-V": 503.1, "PBE0-D3(BJ)": 482.8, "r²SCAN-D4": 488.0, "ωB97M(2)": 496.2, "CCSD(T)": 493.0}], "agreement": {"margin": 4.0, "all methods": {"on_each_member's_sign": {"agree": 3, "disagree": 0}, "on_each_pair's_order": {"agree": 2, "disagree": 0, "too_close_to_tell": 1}}, "PBE0-D3(BJ) against ωB97M-V": {"on_each_member's_sign": {"agree": 3, "disagree": 0}, "on_each_pair's_order": {"agree": 2, "disagree": 0, "too_close_to_tell": 1}, "mean_difference": -24.2, "mean_absolute_difference_as_percent_of_the_mean_size": 6.0, "mean_absolute_difference_in_changes_between_members_as_percent_of_their_mean_size": 4.8}, "r²SCAN-D4 against ωB97M-V": {"on_each_member's_sign": {"agree": 3, "disagree": 0}, "on_each_pair's_order": {"agree": 2, "disagree": 0, "too_close_to_tell": 1}, "mean_difference": -24.9, "mean_absolute_difference_as_percent_of_the_mean_size": 6.1, "mean_absolute_difference_in_changes_between_members_as_percent_of_their_mean_size": 14.7}, "ωB97M(2) against ωB97M-V": {"on_each_member's_sign": {"agree": 3, "disagree": 0}, "on_each_pair's_order": {"agree": 2, "disagree": 0, "too_close_to_tell": 1}, "mean_difference": -5.3, "mean_absolute_difference_as_percent_of_the_mean_size": 1.3, "mean_absolute_difference_in_changes_between_members_as_percent_of_their_mean_size": 2.0}, "CCSD(T) against ωB97M-V": {"on_each_member's_sign": {"agree": 3, "disagree": 0}, "on_each_pair's_order": {"agree": 2, "disagree": 0, "too_close_to_tell": 1}, "mean_difference": -9.27, "mean_absolute_difference_as_percent_of_the_mean_size": 2.3, "mean_absolute_difference_in_changes_between_members_as_percent_of_their_mean_size": 4.7}}}, {"quantity": "the length of the bond that breaks, in Å", "methods_and_checks": ["Relaxed in PBE0-D3(BJ), in the DFT code. On 33 measured gas-phase bond lengths, PBE0-D3(BJ) is off by a mean of 0.009 Å (0.5%), and passes the marks that were set beforehand."], "members": [{"member": "AlH2Et (X = H)", "PBE0-D3(BJ)": 1.591}, {"member": "AlMe2Et (X = Me)", "PBE0-D3(BJ)": 1.958}, {"member": "AlEtCl2 (X = Cl)", "PBE0-D3(BJ)": 2.092}]}]}